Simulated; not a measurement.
{"formula": "Y4GaN3", "space_group": "P6_3/mmc", "property": "optical response and colour of a metal", "method": {"name": "r²SCAN", "program": "dft", "known_error": "In our tests on 21 metals, its reflectance near 633 nm missed the measured one by 4 percentage points in the median, but by 19 to 28 in copper, TiN and AuAl₂, and in an earlier test by 38 in VN."}, "notes": ["The spectrum is that of independent particles, without local fields or spin–orbit coupling. The free electrons' damping isn't calculated, but taken as 0.1 eV. The transitions between bands are smeared by 0.1 eV, and their lifetimes, which would smooth peaks and dips, are left out.", "A reflectance is a flat surface's at normal incidence, and the colour is that of its mirror reflection in daylight. They and ε are means over polarisations. The film is free-standing and has that mean ε, and the sunlight is AM1.5G. The sphere is far smaller than the wavelength, and a value for a range is a mean over photon energy.", "The lowest plasmon is taken as the first energy at which ε₁ rises through zero with an ε₂ under 2, or under 5 if that zero is sharp. The strongest peak of energy loss can lie far higher. Over 8 eV ε₁ often grazes zero, so the plasmon can be many eV wide, and another zero could have counted. Its energy hasn't been tested against measurement."], "values": {"unscreened_plasma_energy_of_free_electrons_eV": 3.47, "least_unscreened_plasma_energy_over_polarisations_eV": 0.9, "polarisation_of_plasmon_and_onset": "across c", "lowest_plasmon_eV": 13.07, "interband_onset_eV": null, "reflectance_percent": {"450 nm": 29, "550 nm": 29, "633 nm": 35, "650 nm": 36}, "permittivity_at_633_nm": {"ε1": 0.79, "ε2": 6.3}, "interband_ε2": {"0.5 eV": 6.9, "0.75 eV": 8.9, "1 eV": 13, "1.25 eV": 23, "1.5 eV": 11, "2 eV": 6.1, "3 eV": 5.4, "5 eV": 5.3}, "colour_CIELAB": {"L*": 61, "a*": 7, "b*": 3, "C*": 7}, "sunlight_absorbed_by_an_opaque_piece_percent": 57, "daylight_through_a_10_nm_film_percent": 57, "width_of_hyperbolic_range_eV": 0.55, "absorption_of_a_small_sphere_in_water_um2_per_um3": {"400 to 700 nm": 23, "700 to 1350 nm": 11}, "mean_interband_ε2_from_800_to_2500_nm": 13}, "structure": {"cell": {"a": 3.484, "c": 26.175}, "sites": [["Y", "4e", 0, 0, 0.1586], ["Y", "4f", "1/3", "2/3", 0.0527], ["Ga", "2c", "1/3", "2/3", 0.25], ["N", "2a", 0, 0, 0], ["N", "4f", "1/3", "2/3", 0.6098]], "relaxed_in": "r²SCAN", "starting_structure": "a calculated one from the Open Quantum Materials Database"}, "ground_state": {"method": "r²SCAN", "program": "dft", "energy_above_hull_meV_per_atom": 83, "magnetic_order": "none"}, "notes_on_the_results": {"notes": ["The free electrons' plasma energy is 3.47 eV (4.2 across c and 0.9 along c). The plasmon is given for light polarised across c, where the crystal conducts best. That polarisation's ε₁ first rises through zero at 1.04 eV, but with an ε₂ of 10 that is too damped to count as a plasmon. The lowest zero that is sharp, or has little loss, is the plasmon at 13.07 eV.", "Up to 8 eV, the mean ε₂ of the transitions between bands has local peaks of 23 at 1.2 eV and 6.0 at 6.8 eV. For light polarised across c, the ε₂ of the transitions between bands is already over 1 at 0.3 eV, the lowest energy that is looked at, so no onset is given. A clear window, in which it stays under 1 just above the plasmon, is looked for only where the plasmon lies under 5 eV.", "At 633 nm, by axis, ε is −1.0 + 6.6i across c and 4.4 + 5.8i along c. Depending on the polarisation, it reflects 39% across c and 26% along c, a contrast of 13 points.", "Between 0.5 and 5 eV, a small sphere of it in water absorbs with its most prominent peak at 2.16 eV, where its cross-section for each volume is 24 μm² per μm³ and ε is −0.03 + 5.5i for the polarisation that absorbs most. By 5 eV that cross-section has risen further, to 38. The sphere's plasmon needs ε₁ near −3.5 and a small ε₂.", "From 0.3 eV, the lowest energy that is looked at, to 0.85 eV the crystal is hyperbolic: ε₁ is negative for one polarisation and positive for another, and in both larger in size than ε₂. The loss matters least at 0.52 eV, where ε is −50 + 19i across c and 24 + 6.8i along c. Its upper end is set by the negative ε₁, and just beyond it ε is −9.1 + 9.4i across c."]}, "run_times": {"this_property": ["r²SCAN single point with independent-particle optics (16 atoms, 294 k-points, 122 empty bands): 2.1 min on one H100 GPU."]}}